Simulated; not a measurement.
{"formula": "CaAlSn2", "space_group": "I4/mmm", "property": "relaxed structure and formation energy", "method": {"name": "r²SCAN", "program": "dft", "known_error": "On alloys and other crystals with few anions or none in our tests, it missed measured formation enthalpies by 0.05 eV per atom and volumes by 1.5% on average. Its competing phases and elements may have used any of our builds. Put on one zero, their energies agreed within 0.13 meV per atom in nine of ten, but about one magnetic run in fifty ended in another state."}, "notes": ["The values with spin–orbit coupling rest on a further run, with no atom moved. All the others leave it out.", "The hull is built from a list of measured and predicted phases of these elements, in the same method. Most of those were relaxed by a learned potential and then loosely by DFT, which in a few left the potential's cell as it was.", "The states at the Fermi level are averaged over about 0.1 eV.", "A label such as Sn1 counts that element's sites, in the structure's order.", "The formation energy is relative to fcc Ca, fcc Al and grey Sn.", "Our list of phases has no other structure of this formula, so none was compared.", "r²SCAN puts grey tin, the reference for Sn, about 0.1 eV per atom too far below white tin, the metal (against the real difference in Mehl et al., arXiv:2010.07168). So a metal's formation energy can be about 0.1 eV too high for each Sn atom, as our fit to measured intermetallics also finds, with a wide scatter. That changes its energy above the hull only where elemental Sn is a competing phase."], "values": {"formation_energy_eV_per_atom": -0.308, "energy_above_hull_meV_per_atom": 103, "cohesive_energy_eV_per_atom": 3.36, "band_gap_eV": 0.0, "states_at_fermi_level_per_eV_per_atom": 0.3, "unenhanced_sommerfeld_coefficient_mJ_per_K2_per_mol_of_atoms": 0.72, "density_g_per_cm3": 4.81, "volume_Å3_per_atom": 26.27, "magnetic_order": "none", "formation_energy_with_spin_orbit_eV_per_atom": -0.31, "band_gap_with_spin_orbit_eV": 0.0, "states_at_fermi_level_with_spin_orbit_per_eV_per_atom": 0.31, "dimensions_of_bonding": 3, "is_polar": false, "nearest_neighbours_Å": {"Al–Sn": 2.81, "Sn–Sn": 3.04, "Ca–Sn": 3.27}, "neighbours": {"Ca": "8 Sn (4 at 3.27 and 4 at 3.42 Å) and 4 Al at 3.72 Å", "Al": "4 Sn at 2.81 Å, 4 Al at 3.04 Å and 4 Ca at 3.72 Å", "Sn1": "4 Sn at 3.04 Å and 4 Ca at 3.42 Å", "Sn2": "4 Al at 2.81 Å and 4 Ca at 3.27 Å"}, "lowest_mixture_of_other_formulas": [{"formula": "CaSn2", "space_group": "R-3m", "share_of_atoms": 0.75, "formation_energy_eV_per_atom": -0.548, "structure_is_by_analogy": true}, {"formula": "Al", "share_of_atoms": 0.25}], "energy_above_that_mixture_meV_per_atom": 103}, "structure": {"cell": {"a": 4.297, "c": 22.77}, "sites": [["Ca", "4e", 0, 0, 0.1168], ["Al", "4d", 0, 0.5, 0.25], ["Sn", "4c", 0, 0.5, 0], ["Sn", "4e", 0, 0, 0.3298]], "relaxed_in": "r²SCAN", "before_relaxation": {"source": "a calculated one from the Alexandria database", "space_group": "I4/mmm", "cell": {"a": 4.458, "c": 20.218}, "sites": [["Ca", "4e", 0, 0, 0.1241], ["Al", "4d", 0, 0.5, 0.25], ["Sn", "4c", 0, 0.5, 0], ["Sn", "4e", 0, 0, 0.3444]]}}, "notes_on_the_results": {"notes": ["DFT reaches this structure both by itself and after a learned potential has taken the relaxation's first steps. No distortion of lower symmetry was looked for, except any that an order of spins or orbitals brings, so the crystal may be unstable against one.", "No moments survive from a start with parallel spins."]}, "run_times": {"relaxation_and_ground_state": ["The learned potential PET-MAD, first guess at the structure, which DFT may not use (8 atoms): 14 s on 4 vCPUs (AMD EPYC).", "r²SCAN single point, 5 runs (8 atoms): from 6 s (144 k-points, light settings) to 11 s (512 k-points) on 4 vCPUs (AMD EPYC), summing to 44 s.", "r²SCAN relaxation (8 atoms, 243 k-points, 6 steps): 8 s on 16 vCPUs (AMD EPYC).", "r²SCAN relaxation, 2 runs (8 atoms): 9 s (100 k-points, 2 steps) and 14 s (72 k-points, 9 steps) on 4 vCPUs (AMD EPYC).", "r²SCAN single point with band energies (8 atoms, 243 k-points, bands at 127 k-points): 8 s on 16 vCPUs (AMD EPYC).", "r²SCAN single point with density of states (8 atoms, 147 k-points, 1,176-point k-mesh for the density of states): 19 s on 4 vCPUs (AMD EPYC).", "r²SCAN+SOC single point with density of states (8 atoms, 147 k-points, 1,176-point k-mesh for the density of states): 13 s on 16 vCPUs (AMD EPYC).", "Together these used 14 vCPU-minutes."]}}